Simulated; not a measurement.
{"title": "Surface group's replacement, on hydroxylated hexagonal La₂O₃(0001), with 10.0 OH per nm²: H₂O₂ replaces a surface OH with OOH, releasing H₂O", "sort": "surface group's replacement", "process": "Steps of this sort occur in a surface's treatment before or during atomic layer deposition. These molecules and this surface are one of many combinations that were calculated for comparison, and need not be a working process.", "equation": "OH* + H₂O₂ → OOH* + H₂O", "notation": "A star marks what is bound to the surface.", "surface": "hydroxylated hexagonal La₂O₃(0001), with 10.0 OH per nm²", "molecules": ["H₂O₂, hydrogen peroxide", "H₂O, water"], "series": [{"series": "on several surfaces: H₂O₂ replaces a surface OH with OOH, releasing H₂O", "what_changes": "the surface", "here": "hydroxylated hexagonal La₂O₃(0001), with 10.0 OH per nm²"}, {"series": "on hydroxylated hexagonal La₂O₃(0001), with 10.0 OH per nm²: HY replaces a surface OH with Y, releasing H₂O", "what_changes": "the molecule HY", "here": "H₂O₂"}], "method": {"slab": "The slab was cut from the bulk crystal, with 2 layers of five planes, of which the lowest is held. Water was split on it, at places that were sought with the learned potential PET-MAD and ranked in r²SCAN+rVV10. Its top layer is an oxyhydroxide, with one OH in twelve buried. Its back is bare and relaxed. The cell has r²SCAN+rVV10's own lattice constants. The ending has many forms. This is the lowest that a search found in this cell, and an adsorbate may bring about a lower one. For this record DFT relaxed all but the 45 held atoms of the slab's 108 (La₃₆H₁₂O₆₀), in a periodic cell of 11.79 by 11.79 Å at 120° (1.20 nm²) that is 27.5 Å high.", "dft": "Plane-wave PAW DFT in our DFT code, with a cutoff of 540 eV (around which the plane waves fade out), the Γ point alone, Gaussian smearing of 0.01 eV and a dipole correction. Each gas is one molecule in a box, at the same cutoff. Structures were converged on r²SCAN+rVV10's own forces, to 0.03 eV/Å unless a doubt says otherwise, by our optimiser, in which a learned potential only chooses the next point. Each energy is then a single point with a search for lower electronic states, magnetic ones included. The values in HSE06-D3(BJ), rev-vdW-DF2, RPBE and ωB97M-V are such single points on r²SCAN+rVV10's structures, and not those methods' own minima or saddles. RPBE has no dispersion term, so can put a state that dispersion binds, as it does a large adsorbed molecule, far too high.", "search": "Paths were searched with the potential PET-MAD (PET-MAD-S 1.6, learned from r²SCAN without spin), with D3(BJ) added. From 4 choices of reacting atoms it relaxed 214 poses with the bonds half made, tried to climb from 32 of them to saddles, and drove the bonds from 20 other starts, and found 40 paths, repeats included. The choices were of these sorts: in place of an OH bonded to two La, with the molecule's hydrogen going straight to the OH; in place of an OH bonded to two La, with the molecule's proton passed on by an OH bonded to three La. A second learned potential made 168 further searches for saddles and relaxed 200 poses of the adsorbed gas. 7 of the lowest paths were then tried in DFT. The record gives one that runs downhill from the gas if there is one, and otherwise the lowest, preferring those without side reactions. Each saddle has a negative curvature in DFT, and was followed down on both sides. A lower path, or another reaction altogether, may exist. Any barrier between the gas and the path's start wasn't searched for in DFT.", "zero_point_terms": "They are harmonic, from the vibrations of 8 atoms at and around the reacting bonds, with all the others held. Each is for r²SCAN+rVV10's own states, and needn't suit a method whose value is between others.", "warnings": "The optimiser's points go through the program's interface for dynamics, which can warn of a trajectory's energy whenever the search jumps to an unrelated structure. A real change of electronic state at a given structure shows against its single point, and is then listed as a doubt."}, "known_errors": ["This sort of step hasn't been checked against measurements. Where 17 of our saddles' energies from the gas were set against experiments, mostly for small molecules on silicon and metals, r²SCAN+rVV10 was off by 0.38 eV on average (70% of their mean size), and too low in 16. On the same structures the error was 0.30 eV (55%) in rev-vdW-DF2, 0.28 eV (51%) in RPBE.", "In 97 random steps of this kind, searched with one potential, a second search with twice the tries found a path more than 0.1 eV lower, or one with no barrier, in 16, where barriers averaged 0.9 eV. Three slower ones hadn't ended, and neither search can find a mechanism that wasn't among its routes.", "On our structures, mostly of non-metals, VASP's single points repeated 133 of r²SCAN+rVV10's barriers to 0.008 eV on average (1% of their mean size), and 159 reaction energies to 0.012 eV (1%). A finer k-mesh moved such values by under 0.01 eV on average (under 1%), and by 0.17 eV at most.", "Energies are electronic ones, extrapolated to no smearing, with no zero-point, thermal or entropy terms and no spin–orbit coupling. They hold for this slab and coverage, and the slab's size wasn't varied for this case."], "doubts": ["Some of these results are doubtful; see the notes after them."], "reacting_bonds": {"site_and_mechanism": "in place of an OH bonded to two La, with the molecule's hydrogen going straight to the OH", "bonds_to_form": ["H111–O101", "La80–O109"], "bonds_to_break": ["O109–H111"], "bonds_free_to_break_or_stay": ["La78–O101", "La80–O101"]}, "outcome": "One saddle was found on the path. The path's largest rise is from the adsorbed complex to the products apart.", "values": [{"quantity": "barrier", "definition": "The energy of the saddle less that of the adsorbed complex. The path itself starts 0.43 eV above the latter, and no barrier between those two was calculated.", "eV": {"r²SCAN+rVV10": 0.45, "HSE06-D3(BJ)": 0.51, "rev-vdW-DF2": 0.43, "RPBE": 0.38, "ωB97M-V": 0.53}, "agreement": "The slab's 4 methods with dispersion span 0.10 eV, or 22% of r²SCAN+rVV10's value.", "zero_point_term_to_add_eV": {"r²SCAN+rVV10": -0.06}}, {"quantity": "saddle's energy from the gas", "definition": "The energy of the saddle less that of the reactants apart. It's negative where the saddle lies below the gas's level.", "eV": {"r²SCAN+rVV10": -0.86, "HSE06-D3(BJ)": -0.74, "rev-vdW-DF2": -0.74, "RPBE": -0.16, "ωB97M-V": -0.67}, "agreement": "The slab's 4 methods with dispersion agree on the sign, and span 0.19 eV, or 22% of r²SCAN+rVV10's value. RPBE, without dispersion, has the same sign as r²SCAN+rVV10.", "zero_point_term_to_add_eV": {"r²SCAN+rVV10": -0.02}}, {"quantity": "reverse barrier", "definition": "The energy of the saddle less that of the path's end.", "eV": {"r²SCAN+rVV10": 0.0, "HSE06-D3(BJ)": 0.01, "rev-vdW-DF2": 0.0, "RPBE": 0.0, "ωB97M-V": 0.01}, "agreement": "The slab's 4 methods with dispersion span 0.01 eV.", "zero_point_term_to_add_eV": {"r²SCAN+rVV10": -0.04}}, {"quantity": "largest rise", "definition": "Each method's own largest rise from one state to a later one, between the reactants and the products, among the states that it calculated. In r²SCAN+rVV10 it's from the adsorbed complex to the products apart.", "eV": {"r²SCAN+rVV10": 0.92, "HSE06-D3(BJ)": 0.91, "rev-vdW-DF2": 0.8, "RPBE": 0.38, "ωB97M-V": 0.83}, "agreement": "The slab's 4 methods with dispersion span 0.12 eV, or 13% of r²SCAN+rVV10's value.", "zero_point_term_to_add_eV": {"r²SCAN+rVV10": -0.09}}, {"quantity": "adsorption energy", "definition": "The energy of the adsorbed complex less that of the reactants apart. It's negative where the gas binds. The value includes a change of the surface's own, in which O65–La75 and La81–O102 parted. Only places near the reacting sites were searched.", "eV": {"r²SCAN+rVV10": -1.31, "HSE06-D3(BJ)": -1.25, "rev-vdW-DF2": -1.17, "RPBE": -0.53, "ωB97M-V": -1.2}, "agreement": "The slab's 4 methods with dispersion agree on the sign, and span 0.14 eV, or 11% of r²SCAN+rVV10's value. RPBE, without dispersion, has the same sign as r²SCAN+rVV10.", "zero_point_term_to_add_eV": {"r²SCAN+rVV10": 0.04}}, {"quantity": "reaction energy", "definition": "The energy of the products apart less that of the reactants apart. It's negative where the step releases energy. The surface after was relaxed from this path's end, and may not be in its lowest form.", "eV": {"r²SCAN+rVV10": -0.39, "HSE06-D3(BJ)": -0.34, "rev-vdW-DF2": -0.37, "RPBE": -0.17, "ωB97M-V": -0.37}, "agreement": "The slab's 4 methods with dispersion agree on the sign, and span 0.05 eV, or 13% of r²SCAN+rVV10's value. RPBE, without dispersion, has the same sign as r²SCAN+rVV10.", "zero_point_term_to_add_eV": {"r²SCAN+rVV10": -0.05}}, {"quantity": "reaction energy to the lowest product found", "definition": "The same equation's energy, to the lowest product of a separate search over sites and conformers, which a learned potential proposed and DFT relaxed. No path to that product was calculated. This case's series take this value. Its route or site, before it relaxed: in place of an OH bonded to two La, with the molecule's hydrogen going straight to the OH. In it La78 is bonded to O84, O90, O87, O93, O66, O109, O72 and O69; La80 is bonded to O85, O84, O71, O110, O109, O92, O88 and O69; O109 is bonded to O110, La80, La78 and La75.", "eV": {"r²SCAN+rVV10": -0.59, "HSE06-D3(BJ)": -0.53, "rev-vdW-DF2": -0.59, "RPBE": -0.38, "ωB97M-V": -0.48}, "agreement": "The slab's 4 methods with dispersion agree on the sign, and span 0.11 eV, or 19% of r²SCAN+rVV10's value. RPBE, without dispersion, has the same sign as r²SCAN+rVV10."}, {"quantity": "reaction energy before anything leaves", "definition": "The energy of the path's end less that of the reactants apart.", "eV": {"r²SCAN+rVV10": -0.86, "HSE06-D3(BJ)": -0.75, "rev-vdW-DF2": -0.75, "RPBE": -0.16, "ωB97M-V": -0.67}, "agreement": "The slab's 4 methods with dispersion agree on the sign, and span 0.19 eV, or 22% of r²SCAN+rVV10's value. RPBE, without dispersion, has the same sign as r²SCAN+rVV10.", "zero_point_term_to_add_eV": {"r²SCAN+rVV10": 0.02}}, {"quantity": "desorption energy of what leaves", "definition": "The energy of the products apart less that of the path's end. It includes the surface's relaxation afterwards, and no barrier to it was searched for.", "eV": {"r²SCAN+rVV10": 0.47, "HSE06-D3(BJ)": 0.41, "rev-vdW-DF2": 0.38, "RPBE": -0.02, "ωB97M-V": 0.31}, "agreement": "The slab's 4 methods with dispersion agree on the sign, and span 0.16 eV, or 34% of r²SCAN+rVV10's value.", "zero_point_term_to_add_eV": {"r²SCAN+rVV10": -0.06}}], "rate_constants": {"about": "log₁₀ of rates in s⁻¹ over one saddle at one site, by harmonic transition-state theory. Each takes its method's energies, and r²SCAN+rVV10's quantum vibrations of the atoms that the zero-point terms cover, with those under 50 cm⁻¹ raised to that. The spread is that of the methods with dispersion. It isn't the whole error, since tunnelling, other paths, anharmonic motion and the other atoms' entropy are left out. None is given where a barrier is too low for the theory, or from a molecule that the method binds by under 3kT. They haven't been checked against measurements, and aren't rates of growth or etching.", "tables": [{"of": "From the adsorbed complex over the saddle. The molecule can desorb instead, so this doesn't rank gases by how readily they react. The products lie above this saddle, so the whole step can be far slower.", "rates": [{"celsius": 100, "log10_per_second": {"r²SCAN+rVV10": 7.6, "HSE06-D3(BJ)": 6.8, "rev-vdW-DF2": 7.9, "RPBE": 8.6, "ωB97M-V": 6.5}, "spread_in_decades": 1.4}, {"celsius": 200, "log10_per_second": {"r²SCAN+rVV10": 8.8, "HSE06-D3(BJ)": 8.1, "rev-vdW-DF2": 9.0, "RPBE": 9.5, "ωB97M-V": 7.9}, "spread_in_decades": 1.1}, {"celsius": 300, "log10_per_second": {"r²SCAN+rVV10": 9.5, "HSE06-D3(BJ)": 9.0, "rev-vdW-DF2": 9.7, "RPBE": 10.2, "ωB97M-V": 8.8}, "spread_in_decades": 0.9}, {"celsius": 400, "log10_per_second": {"r²SCAN+rVV10": 10.1, "HSE06-D3(BJ)": 9.6, "rev-vdW-DF2": 10.2, "RPBE": 10.6, "ωB97M-V": 9.4}, "spread_in_decades": 0.8}]}]}, "notes": ["In the potential, 1 of the 40 paths that were found reached the product with no saddle."], "states": {"about": "All of these are r²SCAN+rVV10's, unless a key names another method. An atom's number is its place in the cell, and a bonded neighbour is any atom within about 1.3 times the sum of the covalent radii, which at a saddle can be a mere contact. Energies count from the surface before the step, with any arriving gas far away. An imaginary wavenumber is from DFT's curvature along a direction that the optimiser's model gave, so its size is a lower limit. Stiff vibrations are the harmonic ones above 1300 cm⁻¹, of the atoms around the reacting bonds alone. A slab's gap and edges are those of the whole thin slab at its k-points, surface states and underside included, so they aren't the material's own. Where a molecule has no bound empty level, its LUMO is a state of its box. The dipole is the whole cell's, and is positive where its positive end is on top.", "in_order": [{"state": "the surface before the step", "is": "a minimum", "lengths_Å": {"La78–O101": 2.5, "La80–O101": 2.48}, "stiff_vibrations_per_cm": [3828], "bonded_neighbours_Å": {"La78": "8 O at 2.44 to 2.71", "La80": "8 O at 2.33 to 2.79", "O101": "H104 0.96, La80 2.48, La78 2.50"}, "bader_charges_e": {"La78": 2.17, "La80": 2.15, "O101": -1.28}, "gap_eV": {"r²SCAN+rVV10": 3.76, "HSE06-D3(BJ)": 4.39}, "band_edges_from_the_vacuum_eV": {"r²SCAN+rVV10": {"highest_filled": -4.61, "lowest_empty": -0.85}, "HSE06-D3(BJ)": {"highest_filled": -5.22, "lowest_empty": -0.83}}, "dipole_e_Å": 0.69}, {"state": "the arriving gas", "is": "a molecule of H₂O₂", "lengths_Å": {"O109–H111": 0.97}, "stiff_vibrations_per_cm": [1332, 1444, 3758, 3761], "bonded_neighbours_Å": {"O109": "H111 0.97, O110 1.45", "H111": "O109 0.97"}, "bader_charges_e": {"O109": -0.57, "H111": 0.57}, "homo_lumo_gap_eV": {"r²SCAN+rVV10": 5.92, "HSE06-D3(BJ)": 7.33}}, {"state": "the adsorbed complex", "is": "a minimum off the path, the lowest that was found with the gas whole, which may lie at another site", "energy_eV": -1.31, "lengths_Å": {"O109–H111": 1.01, "O110–La81": 2.7, "H112–O102": 1.57}, "stiff_vibrations_per_cm": [1502, 1608, 2680, 2862, 3843], "bonded_neighbours_Å": {"La81": "O82 2.30, O72 2.41, O86 2.42, O67 2.50, O90 2.60, O110 2.70, O65 2.73", "O102": "H105 0.96, La76 2.54, La73 2.59", "O109": "H111 1.01, O110 1.46", "O110": "H112 1.02, O109 1.46, La81 2.70", "H111": "O109 1.01", "H112": "O110 1.02"}, "bader_charges_e": {"La81": 2.12, "O102": -1.29, "O109": -0.65, "O110": -0.7, "H111": 0.63, "H112": 0.63, "sum over the atoms from the gas": -0.09}, "gap_eV": {"r²SCAN+rVV10": 3.87, "HSE06-D3(BJ)": 4.51}, "dipole_e_Å": 0.46, "other_bonds_since_the_reactants": "O65–La81, La75–O101 and La81–O110 formed, and O65–La75 and La81–O102 parted"}, {"state": "the path's start", "is": "a minimum", "energy_eV": -0.88, "lengths_Å": {"H111–O101": 1.41, "La80–O109": 2.95, "O109–H111": 1.07, "La78–O101": 2.52, "La80–O101": 2.66}}, {"state": "the saddle", "is": "a saddle", "energy_eV": -0.86, "lengths_Å": {"H111–O101": 1.17, "La80–O109": 2.71, "O109–H111": 1.25, "La78–O101": 2.57, "La80–O101": 2.83}, "angles_deg": {"O109–H111–O101": 166, "La78–O101–H111": 152, "La80–O101–H111": 69, "H111–O109–La80": 74, "O101–La80–O109": 51}, "imaginary_wavenumber_per_cm": 104, "stiff_vibrations_per_cm": [1334, 1729, 3741, 3782], "bonded_neighbours_Å": {"La78": "8 O at 2.42 to 2.66", "La80": "9 O at 2.27 to 3.02, H111 2.64", "O101": "H104 0.97, H111 1.17, La78 2.57, La80 2.83", "O109": "H111 1.25, O110 1.47, La80 2.71", "H111": "O101 1.17, O109 1.25, La80 2.64"}, "bader_charges_e": {"La78": 2.18, "La80": 2.15, "O101": -1.28, "O109": -0.65, "H111": 0.62}, "gap_eV": {"r²SCAN+rVV10": 3.91, "HSE06-D3(BJ)": 4.54}, "dipole_e_Å": 0.68}, {"state": "the path's end", "is": "a minimum", "energy_eV": -0.86, "lengths_Å": {"H111–O101": 1.08, "La80–O109": 2.63, "O109–H111": 1.37, "La78–O101": 2.59, "La80–O101": 2.91}, "stiff_vibrations_per_cm": [1659, 1789, 3714, 3785], "bonded_neighbours_Å": {"La78": "8 O at 2.41 to 2.65", "La80": "9 O at 2.27 to 3.06, H111 2.67", "O101": "H104 0.97, H111 1.08, La78 2.59, La80 2.91", "O109": "O110 1.47, La80 2.63", "H111": "O101 1.08, La80 2.67"}, "bader_charges_e": {"La78": 2.18, "La80": 2.14, "O101": -1.29, "O109": -0.65, "H111": 0.63}, "gap_eV": {"r²SCAN+rVV10": 3.93, "HSE06-D3(BJ)": 4.57}, "dipole_e_Å": 0.65}, {"state": "the surface after the step", "is": "a minimum", "lengths_Å": {"La80–O109": 2.58}, "stiff_vibrations_per_cm": [3776], "bonded_neighbours_Å": {"La78": "8 O at 2.43 to 2.68", "La80": "8 O at 2.33 to 2.89", "O109": "O110 1.47, La80 2.58, La78 2.62"}, "bader_charges_e": {"La78": 2.15, "La80": 2.16, "O109": -0.68}, "gap_eV": {"r²SCAN+rVV10": 3.62, "HSE06-D3(BJ)": 4.26}, "band_edges_from_the_vacuum_eV": {"r²SCAN+rVV10": {"highest_filled": -4.38, "lowest_empty": -0.76}, "HSE06-D3(BJ)": {"highest_filled": -5.0, "lowest_empty": -0.75}}, "dipole_e_Å": 0.84, "other_bonds_since_the_reactants": "La78–O109 formed"}, {"state": "the leaving gas", "is": "a molecule of H₂O", "lengths_Å": {"H111–O101": 0.96}, "stiff_vibrations_per_cm": [1642, 3811, 3912], "bonded_neighbours_Å": {"O101": "H111 0.96, H104 0.96", "H111": "O101 0.96"}, "bader_charges_e": {"O101": -1.13, "H111": 0.57}, "homo_lumo_gap_eV": {"r²SCAN+rVV10": 7.22, "HSE06-D3(BJ)": 7.97}}]}, "structures": {"about": "Positions in Å of the reacting groups and the atoms that hold them, with the vacuum along +z. The slab is periodic in its plane, so two bonded atoms may be printed a cell apart. The minima and saddles are r²SCAN+rVV10's.", "the path's start": "La78 -0.02 11.01 15.75; La80 -1.95 7.95 16.05; O101 -1.07 9.83 17.71; H104 -1.71 10.53 17.88; O109 -1.87 7.89 18.99; O110 -3.13 8.36 19.54; H111 -1.47 8.78 18.57; H112 -2.93 8.39 20.48", "the saddle": "La78 -0.02 11.02 15.74; La80 -1.93 7.92 16.09; O101 -1.01 9.93 17.84; H104 -1.66 10.64 17.96; O109 -1.85 7.90 18.79; O110 -3.13 8.27 19.41; H111 -1.40 9.01 18.44; H112 -2.91 8.17 20.35", "the path's end": "La78 -0.02 11.03 15.73; La80 -1.92 7.90 16.11; O101 -0.98 10.00 17.90; H104 -1.65 10.70 17.98; O109 -1.86 7.89 18.74; O110 -3.14 8.26 19.38; H111 -1.35 9.12 18.42; H112 -2.92 8.12 20.30"}, "notes_on_the_results": {"doubts": ["The old group bridged, but at the path's end O109 has no bond to La78. The new group takes that place only once the old one has gone, as the reaction energy includes.", "The path's start lies 0.43 eV above the adsorbed complex. No path up to it was converged, so a higher saddle may lie there. Or a much easier way may start from that complex.", "In the adsorbed complex, from which the barrier counts, the gas is bonded to La81 and not to the reacting site. It binds there by 1.31 eV in r²SCAN+rVV10, so much of that value may be its release, and not the reaction's own barrier."]}, "run_times": ["search for the step's paths with the learned potential PET-MAD and D3(BJ) (112 atoms): 4,074 s on 16 vCPUs (AMD EPYC).", "first guesses at the step's saddles with the learned potential PET-MAD and D3(BJ) (112 atoms): 369 s on 16 vCPUs (Intel Xeon).", "searches for saddles and their ends with a learned potential, and not DFT, 3 runs (112 atoms): 27 to 273 s each on one shared H100.", "turning groups about their bonds, with no energies: 4 s on 4 vCPUs (AMD EPYC).", "relaxations with a learned potential, and not DFT, 2 runs (109 to 112 atoms): 16 to 41 s each on one shared H100.", "checks of the proposed structures with the learned potential PET-MAD and D3(BJ), 2 runs (112 atoms): 41 to 198 s each on 8 vCPUs (AMD EPYC).", "r²SCAN+rVV10 relaxation in our DFT code, with the learned potential PET-MAD choosing the steps, 11 runs (108 to 112 atoms): 41 to 163 s each on 16 vCPUs (AMD EPYC, Intel Xeon).", "r²SCAN+rVV10 single point in our DFT code, with a search for lower electronic states, 14 runs (108 to 112 atoms): 71 to 206 s each on 16 vCPUs (AMD EPYC, AMD EPYC 9755, Intel Xeon).", "r²SCAN+rVV10 relaxation of a molecule in our DFT code, with the learned potential PET-MAD choosing the steps, 2 runs (3 to 4 atoms): 18 to 19 s each on 8 vCPUs (AMD EPYC).", "r²SCAN+rVV10 single point of a molecule in our DFT code, with a search for lower electronic states, 2 runs (3 to 4 atoms): 17 to 19 s each on 8 vCPUs (AMD EPYC, AMD EPYC 9755).", "r²SCAN+rVV10 search for saddles and their ends in our DFT code, with the learned potential PET-MAD choosing the steps (112 atoms): 1,307 s on 16 vCPUs (AMD EPYC).", "search for the lowest product with the learned potential PET-MAD and D3(BJ) (112 atoms): 491 s on 16 vCPUs (Intel Xeon).", "rev-vdW-DF2 single point in our DFT code, with a search for lower electronic states, 2 runs (108 to 109 atoms): 82 to 154 s each on 16 vCPUs (Intel Xeon).", "RPBE single point in our DFT code, with a search for lower electronic states, 2 runs (108 to 109 atoms): 58 to 86 s each on 16 vCPUs (AMD EPYC, Intel Xeon).", "HSE06-D3(BJ) single point in our DFT code, with a search for lower electronic states (109 atoms): 15 s on one H100.", "ωB97M-V single point in our DFT code, with a search for lower electronic states (109 atoms): 33 s on one H100.", "rev-vdW-DF2 single point of a molecule in our DFT code, with a search for lower electronic states, 2 runs (3 to 4 atoms): 15 s each on 8 vCPUs (AMD EPYC, AMD EPYC 9755).", "RPBE single point of a molecule in our DFT code, with a search for lower electronic states, 2 runs (3 to 4 atoms): 6 to 8 s each on 8 vCPUs (AMD EPYC, AMD EPYC 9755).", "HSE06-D3(BJ) single point of a molecule in our DFT code, with a search for lower electronic states, 2 runs (3 to 4 atoms): 15 to 23 s each on 8 vCPUs (AMD EPYC).", "ωB97M-V single point of a molecule in our DFT code, with a search for lower electronic states, 2 runs (3 to 4 atoms): 37 to 52 s each on 8 vCPUs (AMD EPYC, AMD EPYC 9755).", "HSE06-D3(BJ) single point in our DFT code, with a search for lower electronic states (108 atoms): 16 s on one H200.", "ωB97M-V single point in our DFT code, with a search for lower electronic states (108 atoms): 27 s on one H200.", "rev-vdW-DF2 single points on 4 structures in our DFT code, with a search for lower electronic states (112 atoms): 416 s on 16 vCPUs (Intel Xeon).", "RPBE single points on 4 structures in our DFT code, with a search for lower electronic states (112 atoms): 170 s on 16 vCPUs (AMD EPYC).", "HSE06-D3(BJ) single points on 4 structures in our DFT code, with a search for lower electronic states (112 atoms): 55 s on one H100.", "ωB97M-V single points on 4 structures in our DFT code, with a search for lower electronic states (112 atoms): 132 s on one H100.", "r²SCAN+rVV10 force constants by finite differences in our DFT code, 5 runs (108 to 112 atoms): 224 to 464 s each on 16 vCPUs (AMD EPYC).", "r²SCAN+rVV10 force constants by finite differences in our DFT code, 2 runs (3 to 4 atoms): 62 to 74 s each on 8 vCPUs (AMD EPYC, AMD EPYC 9755)."]}